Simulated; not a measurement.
{"formula": "Cu2Cr3TaS8", "space_group": "Pm", "property": "band gap", "method": {"name": "HSE06, without phonons or spin–orbit coupling", "program": "dft", "known_error": "In our tests HSE06 left no gap in two magnets that are measured to have one of about 1 eV or more."}, "notes": ["The calculation keeps the crystal's symmetry, so it could miss a gap that needs orbitals or charges to order, or atoms to pair.", "The remaining notes are on the crystal's structure and ground state.", "Without a U, r²SCAN can turn an insulating sulfide or selenide with moments into a metal, as r²SCAN did GaV₄S₈ in our tests, though most such metals had no gap in HSE06 either.", "r²SCAN can give a metal moments that are too large, or that the real one lacks, and can choose the wrong order."], "caution": "The crystal's structure or ground state is in some doubt; see the notes after the results.", "structure": {"cell": {"a": 5.947, "b": 3.453, "c": 12.438, "beta": 100.42}, "sites": [["Cu", "1a", 0, 0, 0], ["Cu", "1b", 0.37, 0.5, 0.5828], ["Cr", "1a", 0.428, 0, 0.2952], ["Cr", "1a", 0.9519, 0, 0.7825], ["Cr", "1b", 0.4175, 0.5, 0.8015], ["Ta", "1b", 0.8943, 0.5, 0.2916], ["S", "1a", 0.0513, 0, 0.1802], ["S", "1a", 0.309, 0, 0.9102], ["S", "1a", 0.5602, 0, 0.6859], ["S", "1a", 0.7943, 0, 0.4144], ["S", "1b", 0.0601, 0.5, 0.674], ["S", "1b", 0.2993, 0.5, 0.4024], ["S", "1b", 0.5368, 0.5, 0.1762], ["S", "1b", 0.8084, 0.5, 0.8989]], "relaxed_in": "r²SCAN", "starting_structure": "a calculated one from the Alexandria database"}, "values": {"band_gap_eV": 0.0}, "ground_state": {"method": "r²SCAN", "program": "dft", "energy_above_hull_meV_per_atom": 82, "band_gap_eV": 0.0, "band_gap_with_spin_orbit_eV": 0.0, "magnetic_order": "antiferromagnetic", "kind_of_order_is_decided_in_this_method": false}, "notes_on_the_results": {"notes": ["The remaining notes are on the crystal's structure and ground state.", "The crystal lies 82 meV per atom above another structure of this formula, one from the Materials Project in space group Pmna.", "The magnetic order is undecided, since the lowest states are too close to rank with confidence.", "Against the structure on which the magnetic orders were first compared, the lowest one's relaxation strains the crystal by up to 1.2% and shifts atoms by up to 0.07 Å."]}, "run_times": {"this_property": ["HSE06 single point with band energies, 2 runs (28 atoms, 32 k-points, bands at 7 k-points, spin-polarised): 2.8 to 4.7 min each on 32 vCPUs (AMD EPYC).", "PBEsol+U single point, 6 runs (28 atoms, 6 k-points, spin-polarised): 14 to 21 s each on 4 vCPUs (AMD EPYC), summing to 1.9 min.", "PBEsol+U search for the lowest filling of the orbitals (28 atoms, 6 k-points, spin-polarised, light settings): 33 s on 4 vCPUs (AMD EPYC).", "Together these used 4.2 vCPU-hours."]}}